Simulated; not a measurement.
{"formula": "Cu3Cr4O12", "space_group": "Im-3", "property": "magnetic ground state among collinear orders", "method": {"name": "r²SCAN+U (U = 3 eV on Cu and 1 eV on Cr)", "program": "dft", "known_error": "On oxides and halides with a U in our tests, it told rightly whether a magnet has a net moment or is an antiferromagnet in 158 of 184, missed measured ordered moments by 0.3 μB on average, and gave an order to 10 of 11 that really have none. Its competing phases and elements may have used any of our builds. Put on one zero, their energies agreed within 0.13 meV per atom in nine of ten, but about one magnetic run in fifty ended in another state."}, "notes": ["The moments are spins alone, and a site's is that within a sphere whose radius is about 0.4 of its atom's shortest bond."], "caution": "Some of these results are doubtful; see the notes after them.", "structure": {"cell": {"a": 7.149}, "sites": [["Cu", "6b", 0, 0.5, 0.5], ["Cr", "8c", 0.25, 0.25, 0.25], ["O", "24g", 0, 0.1793, 0.3135]], "relaxed_in": "r²SCAN+U (U = 3 eV on Cu and 1 eV on Cr)", "starting_structure": "a calculated one from the Alexandria database"}, "values": {"magnetic_order": "antiferromagnetic", "kind_of_order_is_decided_in_this_method": true, "net_moment_μB_per_formula_unit": 0.0, "site_moments_μB": {"Cr": [1.86, -1.86], "O": [0.14, -0.14, 0.0]}, "list_of_orders": [{"order": "the ground state's order (spins opposed in 1/3 of the Cr–Cr pairs at 3.58 Å and 2/3 at 5.06 Å)", "energy_meV_per_magnetic_atom": -5.6}, {"order": "parallel spins", "energy_meV_per_magnetic_atom": 0}, {"order": "spins opposed in 1/3 of the Cr–Cr pairs at 3.58 Å and half at 5.06 Å", "energy_meV_per_magnetic_atom": 5.0}, {"order": "spins opposed in half of the Cr–Cr pairs at 3.58 Å and half at 5.06 Å", "energy_meV_per_magnetic_atom": 6.6}, {"order": "spins opposed in all of the Cr–Cr pairs at 3.58 Å and none at 5.06 Å", "energy_meV_per_magnetic_atom": 29}]}, "ground_state": {"method": "r²SCAN+U", "program": "dft", "energy_above_hull_meV_per_atom": 94}, "notes_on_the_results": {"notes": ["By their coarse meshes of k-points, the list's energies can be several meV off.", "Spins are opposed in 1/3 of the Cr–Cr pairs at 3.57 Å and in 2/3 at 5.05 Å. The spins form alternating (100) layers, 3.6 Å apart.", "This is the lowest state found from 21 collinear starts. The list's distances and energies, per Cr, are from rougher runs with fewer k-points, on the structure relaxed from parallel spins. With the two compared states relaxed and with the full k-points, this state lies 15.4 meV per Cr below parallel spins. The list leaves out further states, from +15.3 up.", "In its magnetic order, a distortion strains the crystal by up to 0.9% and shifts atoms by up to 0.02 Å, which is averaged out in the structure that is given.", "The electrons with a U may settle in several states, and this is the lowest that a search found in this cell.", "The crystal comes out as a metal with its U, which suits insulators: a U favours moments, and an order of charges or orbitals that would open a gap can be missed."]}}